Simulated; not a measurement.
{"formula": "Rb3AgF6", "space_group": "P2_1/c", "property": "magnetic ground state among collinear orders", "method": {"name": "r²SCAN", "program": "dft", "known_error": "On insulators without a U in our tests, it told rightly whether a magnet has a net moment or is an antiferromagnet in 124 of 135, missed measured ordered moments by 0.4 μB on average, and gave an order to 9 of 22 that really have none. Its competing phases and elements may have used any of our builds. Put on one zero, their energies agreed within 0.13 meV per atom in nine of ten, but about one magnetic run in fifty ended in another state."}, "notes": ["The moments are spins alone, and a site's is that within a sphere whose radius is about 0.4 of its atom's shortest bond.", "A label such as F1 counts that element's sites, in the structure's order."], "caution": "Some of these results are doubtful; see the notes after them.", "structure": {"cell": {"a": 6.416, "b": 6.67, "c": 11.158, "beta": 124.8}, "sites": [["Rb", "2a", 0, 0, 0], ["Rb", "4e", 0.2653, 0.0526, 0.7498], ["Ag", "2d", 0.5, 0, 0.5], ["F", "4e", 0.1921, 0.0383, 0.2848], ["F", "4e", 0.2806, 0.6747, 0.0427], ["F", "4e", 0.3894, 0.2426, 0.0568]], "relaxed_in": "r²SCAN", "starting_structure": "a calculated one from the Alexandria database"}, "values": {"magnetic_order": "antiferromagnetic", "kind_of_order_is_decided_in_this_method": true, "net_moment_μB_per_formula_unit": 0.0, "site_moments_μB": {"Ag": [0.96, -0.96], "F1": [0.16, -0.16], "F2": [0.17, -0.17], "F3": [0.17, -0.17]}, "list_of_orders": [{"order": "the ground state's order (spins opposed in all of the Ag–Ag pairs at 6.42 Å, all at 6.50 Å, none at 6.52 Å and none at 6.67 Å)", "energy_meV_per_magnetic_atom": -1.4}, {"order": "spins opposed in all of the Ag–Ag pairs at 6.42 Å, none at 6.50 Å, all at 6.52 Å and none at 6.67 Å", "energy_meV_per_magnetic_atom": -1.4}, {"order": "spins opposed in none of the Ag–Ag pairs at 6.42 Å, half at 6.50 Å, half at 6.52 Å and all at 6.67 Å", "energy_meV_per_magnetic_atom": -0.9}, {"order": "spins opposed in all of the Ag–Ag pairs at 6.42 Å, half at 6.50 Å, half at 6.52 Å and none at 6.67 Å", "energy_meV_per_magnetic_atom": -0.9}, {"order": "parallel spins", "energy_meV_per_magnetic_atom": 0}]}, "ground_state": {"method": "r²SCAN", "program": "dft", "energy_above_hull_meV_per_atom": 0}, "notes_on_the_results": {"notes": ["By their coarse meshes of k-points, the list's energies can be several meV off.", "Spins are opposed in all of the Ag–Ag pairs at 6.42 Å and in all at 6.50 Å. The spins form alternating (1 0 −2) layers, 5.2 Å apart. With its spins parallel, the net moment is 2.00 μB per formula unit, which counts the spin outside the spheres too.", "This is the lowest state found from nine collinear starts. The list's distances and energies, per Ag, are from rougher runs with fewer k-points, on the structure relaxed from parallel spins. With the full k-points, and relaxed only where that promised a gain, this state lies 1.4 meV per Ag below parallel spins. Relaxing this order promised next to no gain, so its structure is the one to which the parallel start relaxed. The list leaves out further states, from −0.4 up.", "Without a U, the gap in r²SCAN of a compound with moments on an open d shell can be several times too narrow."]}}